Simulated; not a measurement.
{"formula": "LiSrBO3", "space_group": "P2_1/c", "property": "an insulator's gap by GW with its levels iterated, and r²SCAN's screening held", "method": {"name": "evGW₀, starting from the crystal as relaxed in r²SCAN", "program": "VASP 6.6.1; our DFT code", "as_run": ["evGW₀, by VASP on top of our DFT code's G₀W₀, on the structure that r²SCAN relaxed in our DFT code, without spin–orbit coupling or phonons. The levels in G are iterated, while the orbitals and the screening stay r²SCAN's."], "by_quantity": ["band gap, least direct gap: evGW₀"], "in_general": "The quasiparticle levels are put back into the Green's function until they reproduce themselves, while the orbitals and the screening stay r²SCAN's. That suits s and p semiconductors, and fails where r²SCAN's bands are poor. Spin–orbit coupling and phonons are left out. On nine simple solids it missed measured gaps, with phonons' effect removed, by 0.1 eV on average and 0.4 at worst. Our DFT code calculates the first step and VASP the further cycles. Our own scripts extrapolate the first step in plane waves and k-points, add the cycles' change, and interpolate onto denser bands."}, "notes": ["evGW₀, by VASP on top of our DFT code's G₀W₀, on the structure that r²SCAN relaxed in our DFT code, without spin–orbit coupling or phonons. The levels in G are iterated, while the orbitals and the screening stay r²SCAN's."], "values": {"band_gap_by_evGW₀_in_eV": 7.87, "least_direct_gap_by_evGW₀_in_eV": 8.14}, "structure": {"cell": {"a": 6.478, "b": 6.699, "c": 7.682, "beta": 122.64}, "sites": [["Li", "4e", 0.0915, 0.0918, 0.1937], ["Sr", "4e", 0.3347, 0.6238, 0.135], ["B", "4e", 0.2359, 0.135, 0.9256], ["O", "4e", 0.0582, 0.1123, 0.7168], ["O", "4e", 0.2574, 0.5098, 0.5621], ["O", "4e", 0.3851, 0.1997, 0.4924]], "relaxed_in": "r²SCAN", "starting_structure": "a measured one from the Crystallography Open Database"}, "notes_on_the_results": {"notes": ["Band gap by evGW₀: 7.87 eV, indirect, from the zone-boundary point k = (0.5, 0, 0) to Γ. The least direct gap is 8.14 eV, at a point near k = (0.02, 0, 0.06). Here k is in the reciprocal axes of the conventional cell.", "Between the two edge states r²SCAN gives a gap of 5.16 eV, one step of GW from it gives 7.53 and evGW₀ gives 7.87.", "One step keeps only the share Z of the correction, 0.80 at the top and 0.87 at the bottom, and iterating the levels restores part of the rest.", "Convergence: the first step is our DFT code's, extrapolated in its k-mesh and basis, with a remainder that is fitted to higher cutoffs in small cells. What the cycles add to it is VASP's, on 8 k-points with the screening cut off at 100 eV. The numerical error is about ±0.12 eV, its largest part from the first step's extrapolations."], "on_the_method": {"caveats": ["The numerical error is about ±0.12 eV, its largest part from the first step's extrapolations."], "uncertainty_of_the_calculation": {"band gap": "0.12 eV"}}}, "run_times": {"this_calculation": ["Our DFT code, G₀W₀@r²SCAN quasiparticle energies with their ground state, 4 runs (24 atoms): from 8 s (2 k-points, 705 bands, 100 eV screening cutoff) to 37 s (2 k-points, 1,419 bands, 165 eV screening cutoff) on 4 vCPUs (AMD EPYC), summing to 1.7 min.", "Our DFT code, G₀W₀@r²SCAN quasiparticle energies with their ground state, 2 runs (24 atoms): 16 s (3×3×3 k-mesh, 705 bands, 100 eV screening cutoff) and 61 s (2 k-points, 2,741 bands, 260 eV screening cutoff) on 16 vCPUs (AMD EPYC).", "Our DFT code, r²SCAN single point with band energies (24 atoms, 36 k-points, bands at 12 k-points): 8 s on 4 vCPUs (AMD EPYC)."]}}